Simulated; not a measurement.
{"formula": "Sr2Au2SbAs", "space_group": "P-6m2", "property": "relaxed structure and formation energy", "method": {"name": "r²SCAN+rVV10", "program": "dft"}, "notes": ["A learned potential took the relaxation's first steps, and DFT finished it. No distortion of lower symmetry was looked for, except any that an order of spins or orbitals brings, so the crystal may be unstable against one.", "The values with spin–orbit coupling rest on a further run, with no atom moved. All the others leave it out.", "The hull is built from a list of measured and predicted phases of these elements, in the same method. Most of those were relaxed by a learned potential and then loosely by DFT, which in a few left the potential's cell as it was.", "In our tests the cohesive energies of 22 transition metals missed by 0.4 eV per atom on average, and a compound carries its elements' errors in proportion.", "The states at the Fermi level are averaged over about 0.1 eV.", "A label such as Au1 counts that element's sites, in the structure's order.", "Our list of phases has no other structure of this formula, so none was compared."], "values": {"formation_energy_eV_per_atom": -1.01, "energy_above_hull_meV_per_atom": 18, "cohesive_energy_eV_per_atom": 3.9, "band_gap_eV": 0.0, "states_at_fermi_level_per_eV_per_atom": 0.06, "unenhanced_sommerfeld_coefficient_mJ_per_K2_per_mol_of_atoms": 0.14, "density_g_per_cm3": 8.13, "volume_Å3_per_atom": 26.06, "magnetic_order": "none", "formation_energy_with_spin_orbit_eV_per_atom": -1.014, "band_gap_with_spin_orbit_eV": 0.0, "states_at_fermi_level_with_spin_orbit_per_eV_per_atom": 0.05, "dimensions_of_bonding": 3, "is_polar": false, "nearest_neighbours_Å": {"Au–As": 2.65, "Au–Sb": 2.65, "Sr–As": 3.36}, "neighbours": {"Sr": "3 As at 3.36 Å, 6 Au (3 at 3.36 and 3 at 3.46 Å) and 3 Sb at 3.46 Å", "Au1": "3 As at 2.65 Å and 6 Sr at 3.36 Å [AuAs₃ trigonal plane]", "Au2": "3 Sb at 2.65 Å [trigonal plane]", "Sb": "3 Au at 2.65 Å and 6 Sr at 3.46 Å", "As": "3 Au at 2.65 Å and 6 Sr at 3.36 Å"}, "lowest_mixture_of_other_formulas": [{"formula": "SrAuAs", "space_group": "P6_3/mmc", "share_of_atoms": 0.5, "formation_energy_eV_per_atom": -1.053, "structure_is_from": "the Materials Project"}, {"formula": "SrAuSb", "space_group": "P6_3/mmc", "share_of_atoms": 0.5, "formation_energy_eV_per_atom": -1.002}], "energy_above_that_mixture_meV_per_atom": 18}, "structure": {"cell": {"a": 4.594, "c": 8.553}, "sites": [["Sr", "2g", 0, 0, 0.2403], ["Au", "1c", "1/3", "2/3", 0], ["Au", "1f", "2/3", "1/3", 0.5], ["Sb", "1d", "1/3", "2/3", 0.5], ["As", "1e", "2/3", "1/3", 0]], "relaxed_in": "r²SCAN+rVV10", "before_relaxation": {"source": "a calculated one from the Open Quantum Materials Database", "space_group": "P-6m2", "cell": {"a": 4.641, "c": 8.579}, "sites": [["Sr", "2g", 0, 0, 0.24], ["Au", "1c", "1/3", "2/3", 0], ["Au", "1f", "2/3", "1/3", 0.5], ["Sb", "1d", "1/3", "2/3", 0.5], ["As", "1e", "2/3", "1/3", 0]]}}, "notes_on_the_results": {"notes": ["Through its 3 As, Sr shares a face with 1 Sr, edges with 3 Au, and corners with 12 Sr (Sr–As–Sr 86 to 133°) and 3 Au. Through its 3 As, Au1 shares edges with 6 Sr, and corners with 6 Sr and 6 Au (Au–As–Au 120°). That count leaves out Sb.", "The formation energy is relative to fcc Sr (ferromagnetic in r²SCAN+rVV10, unlike the real metal; the moments lower that metal by about 8 meV per Sr atom), fcc Au, rhombohedral Sb and grey As.", "No lower state came from starting with parallel spins.", "It has no gap, as the valence and conduction bands overlap, by at least 0.28 eV.", "With spin–orbit coupling it has no gap, as the valence and conduction bands overlap by at least 0.23 eV. Without it there is none, as they overlap by at least 0.28 eV. The two overlaps come from different k-points, so a change in them needn't all be the coupling's."], "on_the_method": {"known_error": "On compounds with a large volume per atom in our tests, it missed measured formation enthalpies by 0.06 eV per atom and volumes by 1.7% on average. Its competing phases and elements may have used any of our builds. Put on one zero, their energies agreed within 0.13 meV per atom in nine of ten, but about one magnetic run in fifty ended in another state."}}, "run_times": {"relaxation_and_ground_state": ["The learned potential PET-MAD, first guess at the structure, which DFT may not use (6 atoms): 9 s on 4 vCPUs (Intel Xeon).", "r²SCAN+rVV10 single point, 5 runs (6 atoms): from 7 s (256 k-points, light settings) to 18 s (726 k-points) on 4 vCPUs (AMD EPYC), summing to 61 s.", "r²SCAN+rVV10 relaxation (6 atoms, 320 k-points, 5 steps): 17 s on 4 vCPUs (AMD EPYC).", "r²SCAN+rVV10 single point with band energies, 3 runs (6 atoms, 405 k-points): from 14 s (bands at 20 k-points) to 32 s (bands at 128 k-points) on 4 vCPUs (AMD EPYC), summing to 61 s.", "r²SCAN+rVV10 single point with band energies (6 atoms, 405 k-points, bands at 373 k-points): 11 s on 16 vCPUs (AMD EPYC).", "r²SCAN+rVV10 single point with density of states (6 atoms, 196 k-points, 1,568-point k-mesh for the density of states): 23 s on 4 vCPUs (AMD EPYC).", "r²SCAN+rVV10+SOC single point with density of states (6 atoms, 196 k-points, 1,568-point k-mesh for the density of states): 19 s on 16 vCPUs (AMD EPYC).", "r²SCAN+rVV10+SOC single point with band energies (6 atoms, 196 k-points, bands at 11 k-points): 13 s on 16 vCPUs (AMD EPYC).", "Together these used 23 vCPU-minutes."]}}